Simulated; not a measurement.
{"formula": "ScMg3Pd3", "space_group": "R3m", "property": "optical response and colour of a metal", "method": {"name": "r²SCAN", "program": "dft", "known_error": "In our tests on 21 metals, its reflectance near 633 nm missed the measured one by 4 percentage points in the median, but by 19 to 28 in copper, TiN and AuAl₂, and in an earlier test by 38 in VN."}, "notes": ["The spectrum is that of independent particles, without local fields or spin–orbit coupling. The free electrons' damping isn't calculated, but taken as 0.1 eV. The transitions between bands are smeared by 0.1 eV, and their lifetimes, which would smooth peaks and dips, are left out.", "A reflectance is a flat surface's at normal incidence, and the colour is that of its mirror reflection in daylight. They and ε are means over polarisations. The film is free-standing and has that mean ε, and the sunlight is AM1.5G. The sphere is far smaller than the wavelength, and a value for a range is a mean over photon energy.", "The lowest plasmon is taken as the first energy at which ε₁ rises through zero with an ε₂ under 2, or under 5 if that zero is sharp. The strongest peak of energy loss can lie far higher. Over 8 eV ε₁ often grazes zero, so the plasmon can be many eV wide, and another zero could have counted. Its energy hasn't been tested against measurement."], "structure": {"cell": {"a": 8.933, "c": 5.503}, "sites": [["Sc", "3a", 0, 0, 0], ["Mg", "9b", 0.1425, 0.8575, 0.4493], ["Pd", "9b", 0.1669, 0.8331, 0.9249]], "relaxed_in": "r²SCAN", "starting_structure": "a calculated one from the Alexandria database"}, "values": {"unscreened_plasma_energy_of_free_electrons_eV": 4.31, "least_unscreened_plasma_energy_over_polarisations_eV": 4.22, "polarisation_of_plasmon_and_onset": "none, as they are those of the mean ε", "lowest_plasmon_eV": 9.18, "interband_onset_eV": null, "reflectance_percent": {"450 nm": 53, "550 nm": 65, "633 nm": 72, "650 nm": 73}, "permittivity_at_633_nm": {"ε1": -14, "ε2": 13}, "interband_ε2": {"0.5 eV": 102, "0.75 eV": 57, "1 eV": 51, "1.25 eV": 32, "1.5 eV": 25, "2 eV": 12, "3 eV": 7.2, "5 eV": 5.4}, "plasmonic_quality_−ε1/ε2_at_633_nm": 1.1, "colour_CIELAB": {"L*": 84, "a*": 2, "b*": 11, "C*": 11}, "sunlight_absorbed_by_an_opaque_piece_percent": 32, "daylight_through_a_10_nm_film_percent": 36, "width_of_hyperbolic_range_eV": 0.0, "absorption_of_a_small_sphere_in_water_um2_per_um3": {"400 to 700 nm": 26, "700 to 1350 nm": 4.0}, "mean_interband_ε2_from_800_to_2500_nm": 50}, "ground_state": {"method": "r²SCAN", "program": "dft", "energy_above_hull_meV_per_atom": 81, "magnetic_order": "none"}, "notes_on_the_results": {"notes": ["The free electrons' plasma energy is 4.31 eV (4.2 across c and 4.5 along c). With the transitions between bands, the lowest plasmon lies at 9.18 eV, where the mean ε₁ rises through zero and ε₂, with the free electrons' part, is 1.4.", "Up to 8 eV, the mean ε₂ of the transitions between bands has a local peak of 102 at 0.5 eV. It is already over 1 at 0.3 eV, the lowest energy that is looked at, so no onset is given. A clear window, in which it stays under 1 just above the plasmon, is looked for only where the plasmon lies under 5 eV.", "At 633 nm, depending on the polarisation, it reflects 71% across c and 76% along c, a contrast of 5 points.", "The absorption of a small sphere of it in water has no strong, clear peak between 0.5 and 5 eV, but rises to 89 μm² per μm³ by 5 eV. The sphere's plasmon needs ε₁ near −3.5 and a small ε₂."]}, "run_times": {"this_property": ["r²SCAN single point with independent-particle optics (7 atoms, 8×8×8 k-mesh, 107 bands, k·p interpolation between the k-points): 83 s on 4 vCPUs (AMD EPYC)."]}}